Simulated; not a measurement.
{"formula": "BaGaGe", "space_group": "P6_3/mmc", "property": "surface energy and work function", "of": {"face": "(1 0 -1 0)", "termination": "0.5 Ba (out of 2 Ba), with Ga (out of GaGe) at 1.25 Å, Ge (out of GaGe) at 2.50 Å, 1.5 Ba (out of 2 Ba) at 3.75 Å and GaGe at 5.00 Å beneath it as cut"}, "method": {"name": "r²SCAN on a slab", "program": "dft", "known_error": "In our r²SCAN tests, work functions were 0.2 eV too low on average and up to 0.7 (37 faces of 16 crystals), and five elements' mean surface energies within 21% of measurement; compounds' are untested."}, "notes": ["Those differ slightly, which adds to the error of any difference between the runs, and can by itself fail a check.", "The surface stress is rough: in our test on one face of a metal, it went from 0.8 to 1.9 N/m with the mesh and the thickness.", "The cut isn't flat, but goes round some atoms.", "The cut breaks 13.5 Ba–Ga (3.44 to 3.74 Å), 13.5 Ba–Ge (3.47 to 3.72 Å), 4.5 Ba–Ba (4.33 Å) and 4.5 Ga–Ge (2.53 Å) bonds per nm², for the two new faces together.", "The slab is bare and stoichiometric. A learned potential (PET-OMat) chose its cut and starting positions, from which r²SCAN relaxed it, with its middle held. A reconstruction may have been missed, and no other thickness was tried."], "structure": {"cell": {"a": 4.33, "c": 20.593}, "sites": [["Ba", "2a", 0, 0, 0], ["Ba", "2b", 0, 0, 0.25], ["Ga", "4f", "1/3", "2/3", 0.1351], ["Ge", "4f", "1/3", "2/3", 0.6165]], "relaxed_in": "r²SCAN", "starting_structure": "a calculated one from the Materials Project", "slab": {"atoms": 36, "thickness_A": 11.3, "surface_cell": {"a": 4.33, "b": 20.59, "gamma": 90.0}}}, "values": {"surface_energy_J_per_m2": 0.78, "work_function_eV": 2.58, "tensile_surface_stress_averaged_over_directions_N_per_m": 0.9, "outer_atoms_move_out_from_slab_middle_A": {"Ba": 0.09}}, "ground_state": {"method": "r²SCAN", "program": "dft", "energy_above_hull_meV_per_atom": 0, "magnetic_order": "none"}, "notes_on_the_results": {"notes": ["Another cut of this face gives 0.8 J/m².", "The remaining notes are on the crystal's structure and ground state.", "An estimate puts this formula's other structure higher. It rests on a stored DFT result in the DFT code's r²SCAN+rVV10, shifted by a fit to the scale of the DFT code's r²SCAN. Only the shift depends on a structure that a learned potential relaxed."]}, "run_times": {"this_property": ["The learned potential PET-OMat, first guess at the structure, which DFT may not use (12 atoms): 8 s on 4 vCPUs (Intel Xeon).", "The learned potential PET-OMat, screening and relaxations of candidate slabs, 3 runs (at most 112 atoms): from 25 s (1 face) to 3.8 min (14 faces) on 16 vCPUs, summing to 5.0 min.", "r²SCAN relaxation in a fixed cell, 5 runs (cell with vacuum): from 17 s (12 atoms, 81 k-points, 5 steps) to 2.2 min (36 atoms, 18 k-points, 7 steps) on 16 vCPUs (AMD EPYC), summing to 6.3 min.", "r²SCAN single point, 7 runs: from 12 s (12 atoms, 676 k-points) to 86 s (36 atoms, 39 k-points, cell with vacuum) on 16 vCPUs (AMD EPYC), summing to 6.8 min.", "r²SCAN single point (12 atoms, 169 k-points, cell with vacuum): 38 s on 4 vCPUs (AMD EPYC).", "r²SCAN single point (24 atoms, 104 k-points, cell with vacuum): 85 s on 16 vCPUs (AMD EPYC).", "Together these used 5.3 vCPU-hours.", "These runs were for 5 cuts of its faces together."]}}